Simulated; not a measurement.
{"formula": "Hf2ZrIr", "space_group": "P4/mmm", "property": "relaxed structure and formation energy", "method": {"name": "r²SCAN", "program": "dft", "known_error": "On alloys and other crystals with few anions or none in our tests, it missed measured formation enthalpies by 0.05 eV per atom and volumes by 1.5% on average. Its competing phases and elements may have used any of our builds. Put on one zero, their energies agreed within 0.13 meV per atom in nine of ten, but about one magnetic run in fifty ended in another state."}, "notes": ["A learned potential took the relaxation's first steps, and DFT finished it. No distortion of lower symmetry was looked for, except any that an order of spins or orbitals brings, so the crystal may be unstable against one.", "The values with spin–orbit coupling rest on a further run, with no atom moved. All the others leave it out.", "The hull is built from a list of measured and predicted phases of these elements, in the same method. Most of those were relaxed by a learned potential and then loosely by DFT, which in a few left the potential's cell as it was.", "In our tests the cohesive energies of 22 transition metals missed by 0.4 eV per atom on average, and a compound carries its elements' errors in proportion.", "The states at the Fermi level are averaged over about 0.1 eV.", "The formation energy is relative to hcp Hf, ω-Zr (lower in r²SCAN than its usual form) and fcc Ir.", "Our list of phases has no other structure of this formula, so none was compared."], "structure": {"cell": {"a": 3.291, "c": 7.331}, "sites": [["Hf", "2g", 0, 0, 0.2825], ["Zr", "1c", 0.5, 0.5, 0], ["Ir", "1d", 0.5, 0.5, 0.5]], "relaxed_in": "r²SCAN", "before_relaxation": {"source": "a calculated one from the Alexandria database", "space_group": "P4/mmm", "cell": {"a": 3.309, "c": 7.31}, "sites": [["Hf", "2g", 0, 0, 0.283], ["Zr", "1c", 0.5, 0.5, 0], ["Ir", "1d", 0.5, 0.5, 0.5]]}}, "values": {"formation_energy_eV_per_atom": -0.511, "energy_above_hull_meV_per_atom": 105, "cohesive_energy_eV_per_atom": 6.9, "band_gap_eV": 0.0, "states_at_fermi_level_per_eV_per_atom": 0.8, "unenhanced_sommerfeld_coefficient_mJ_per_K2_per_mol_of_atoms": 1.9, "density_g_per_cm3": 13.39, "volume_Å3_per_atom": 19.85, "magnetic_order": "none", "formation_energy_with_spin_orbit_eV_per_atom": -0.513, "band_gap_with_spin_orbit_eV": 0.0, "states_at_fermi_level_with_spin_orbit_per_eV_per_atom": 0.81, "dimensions_of_bonding": 3, "is_polar": false, "nearest_neighbours_Å": {"Hf–Ir": 2.82, "Hf–Zr": 3.12}, "neighbours": {"Hf": "4 Ir at 2.82 Å, 4 Zr at 3.12 Å and 5 Hf (1 at 3.19 and 4 at 3.29 Å)", "Zr": "8 Hf at 3.12 Å and 4 Zr at 3.29 Å", "Ir": "8 Hf at 2.82 Å and 4 Ir at 3.29 Å"}, "shortest_distances_of_other_pairs_Å": {"Zr–Ir": 3.67}, "lowest_mixture_of_other_formulas": [{"formula": "Hf2Ir", "space_group": "Pnma", "share_of_atoms": 0.5, "formation_energy_eV_per_atom": -0.812, "structure_is_from": "OQMD"}, {"formula": "HfZr2", "space_group": "P6/mmm", "share_of_atoms": 0.25, "formation_energy_eV_per_atom": -0.03, "structure_is_from": "OQMD"}, {"formula": "HfZrIr", "space_group": "Pnma", "share_of_atoms": 0.25, "formation_energy_eV_per_atom": -0.811, "structure_is_from": "OQMD"}], "energy_above_that_mixture_meV_per_atom": 105}, "notes_on_the_results": {"notes": ["No lower state came from starting with parallel or opposed spins."]}, "run_times": {"relaxation_and_ground_state": ["The learned potential PET-MAD, first guess at the structure, which DFT may not use (4 atoms): 11 s on 4 vCPUs (Intel Xeon).", "r²SCAN single point, 17 runs: from 4 s (4 atoms, 384 k-points, light settings) to 17 s (8 atoms, 192 k-points, spin-polarised, light settings) on 4 vCPUs, summing to 2.2 min.", "r²SCAN relaxation (4 atoms, 486 k-points, 4 steps): 8 s on 4 vCPUs (AMD EPYC).", "r²SCAN relaxation (4 atoms, 2,700 k-points, 5 steps): 21 s on 16 vCPUs (Intel Xeon).", "r²SCAN single point with band energies (4 atoms, 576 k-points, bands at 234 k-points): 9 s on 4 vCPUs (AMD EPYC).", "r²SCAN single point with density of states (4 atoms, 2,000 k-points): 12 s on 4 vCPUs (AMD EPYC).", "r²SCAN+SOC single point with density of states (4 atoms, 2,000 k-points): 16 s on 16 vCPUs (Intel Xeon).", "Together these used 21 vCPU-minutes."]}}